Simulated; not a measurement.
{"formula": "Mn2Fe3Ga3", "space_group": "Pmmm", "property": "Bader charges", "method": {"name": "r²SCAN, with Bader's analysis of the density", "program": "our DFT code", "known_error": "In our tests on over 100 crystals, our DFT code's and VASP's mean charges of an element differed by 0.01 e in the median, and by about 0.3 e at most, in perchlorates, where our DFT code's match a calculation with all the electrons."}, "notes": ["A Bader charge is not an oxidation state: in a salt it's usually smaller, and in an alloy it also counts how the atoms share the space.", "Our own script averages the atoms' charges, and gives any maximum of the density on a bond between two like atoms of a non-metal or metalloid to those atoms.", "Electrons between the atoms, as in an electride, count as an atom's unless the density has a maximum there.", "The remaining notes are on the crystal's structure and ground state.", "r²SCAN puts the magnetic metals Cr, Fe and Co too low in energy beside many of their compounds, so one that has been made can seem unstable, most of all where that element is among its competing phases.", "r²SCAN can give a metal moments that are too large, or that the real one lacks, and can choose the wrong order."], "structure": {"cell": {"a": 3.697, "b": 3.632, "c": 7.712}, "sites": [["Mn", "2q", 0, 0, 0.2509], ["Fe", "1b", 0.5, 0, 0], ["Fe", "1e", 0, 0.5, 0], ["Fe", "1g", 0, 0.5, 0.5], ["Ga", "1d", 0.5, 0, 0.5], ["Ga", "2t", 0.5, 0.5, 0.2375]], "relaxed_in": "r²SCAN", "starting_structure": "a calculated one from the Alexandria database"}, "values": {"mean_charges_e": {"Mn": 0.33, "Fe": -0.02, "Ga": -0.2}, "mean_basin_volumes_Å3": {"Mn": 11.8, "Fe": 12.5, "Ga": 14.1}}, "ground_state": {"method": "r²SCAN", "program": "our DFT code", "energy_above_hull_meV_per_atom": 47, "magnetic_order": "ferromagnetic"}, "run_times": {"this_property": ["Our DFT code, r²SCAN single point with Bader charges (8 atoms, 880 k-points, spin-polarised): 29 s on 16 vCPUs (AMD EPYC)."]}}